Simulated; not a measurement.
{"formula": "Ag2Zn3", "space_group": "C2/m", "property": "optical response and colour of a metal", "method": {"name": "r²SCAN", "program": "dft", "known_error": "In our tests on 21 metals, its reflectance near 633 nm missed the measured one by 4 percentage points in the median, but by 19 to 28 in copper, TiN and AuAl₂, and in an earlier test by 38 in VN."}, "notes": ["The spectrum is that of independent particles, without local fields or spin–orbit coupling. The free electrons' damping isn't calculated, but taken as 0.1 eV. The transitions between bands are smeared by 0.1 eV, and their lifetimes, which would smooth peaks and dips, are left out.", "A reflectance is a flat surface's at normal incidence, and the colour is that of its mirror reflection in daylight. They and ε are means over polarisations. The film is free-standing and has that mean ε, and the sunlight is AM1.5G. The sphere is far smaller than the wavelength, and a value for a range is a mean over photon energy. The dip is the lowest clear local minimum from 390 to 750 nm, and its place is only rough.", "r²SCAN puts the filled d bands of Ag too high, so any transitions from them begin too low, in a true metal by some tenths of an eV.", "The lowest plasmon is taken as the first energy at which ε₁ rises through zero with an ε₂ under 2, or under 5 if that zero is sharp. The strongest peak of energy loss can lie far higher. Over 8 eV ε₁ often grazes zero, so the plasmon can be many eV wide, and another zero could have counted. Its energy hasn't been tested against measurement."], "values": {"unscreened_plasma_energy_of_free_electrons_eV": 8.23, "least_unscreened_plasma_energy_over_polarisations_eV": 7.73, "polarisation_of_plasmon_and_onset": "none, as they are those of the mean ε", "lowest_plasmon_eV": 9.5, "interband_onset_eV": null, "reflectance_percent": {"450 nm": 66, "550 nm": 66, "633 nm": 70, "650 nm": 72}, "permittivity_at_633_nm": {"ε1": -14, "ε2": 17}, "dip_in_reflectance": {"wavelength_nm": 460, "reflectance_percent": 66}, "interband_ε2": {"0.5 eV": 64, "0.75 eV": 28, "1 eV": 22, "1.25 eV": 19, "1.5 eV": 15, "2 eV": 16, "3 eV": 13, "5 eV": 2.8}, "plasmonic_quality_−ε1/ε2_at_633_nm": 0.84, "colour_CIELAB": {"L*": 85, "a*": 2, "b*": 1, "C*": 2}, "sunlight_absorbed_by_an_opaque_piece_percent": 22, "daylight_through_a_10_nm_film_percent": 23, "width_of_hyperbolic_range_eV": 0.0, "absorption_of_a_small_sphere_in_water_um2_per_um3": {"400 to 700 nm": 14, "700 to 1350 nm": 2.7}, "mean_interband_ε2_from_800_to_2500_nm": 26}, "structure": {"cell": {"a": 9.783, "b": 3.072, "c": 6.998, "beta": 133.62}, "sites": [["Ag", "4i", 0.1938, 0, 0.7811], ["Zn", "2a", 0, 0, 0], ["Zn", "4i", 0.3999, 0, 0.6154]], "relaxed_in": "r²SCAN", "starting_structure": "a calculated one from the Alexandria database"}, "ground_state": {"method": "r²SCAN", "program": "dft", "energy_above_hull_meV_per_atom": 27, "magnetic_order": "none"}, "notes_on_the_results": {"notes": ["The free electrons' plasma energy is 8.23 eV (8.6 along b, 8.4 nearly perpendicular to the bc plane and 7.7 at 3° from c). With the transitions between bands, the lowest plasmon lies at 9.50 eV, where the mean ε₁ rises through zero and ε₂, with the free electrons' part, is 1.8.", "The mean ε₂ of the transitions between bands is already over 1 at 0.3 eV, the lowest energy that is looked at, so no onset is given. A clear window, in which it stays under 1 just above the plasmon, is looked for only where the plasmon lies under 5 eV.", "At 633 nm, depending on the polarisation, the reflectance runs from 68 to 74%, a contrast of 5 points by the unrounded values.", "The absorption of a small sphere of it in water has no strong, clear peak between 0.5 and 5 eV, but rises to 191 μm² per μm³ by 5 eV. The sphere's plasmon needs ε₁ near −3.5 and a small ε₂."]}, "run_times": {"this_property": ["r²SCAN single point with independent-particle optics (5 atoms, 882 k-points, 62 bands, k·p interpolation between the k-points): 67 s on 4 vCPUs (AMD EPYC)."]}}